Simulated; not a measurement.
{"formula": "LiLa4CoO8", "space_group": "Cmmm", "property": "relaxed structure and formation energy", "method": {"name": "r²SCAN+U (U = 2.3 eV on Co)", "program": "dft", "known_error": "On oxides and halides with a U in our tests, it missed measured formation enthalpies by 0.03 eV per atom and volumes by 1% on average. Its competing phases and elements may have used any of our builds. Put on one zero, their energies agreed within 0.13 meV per atom in nine of ten, but about one magnetic run in fifty ended in another state."}, "notes": ["A learned potential took the relaxation's first steps, and DFT finished it. No distortion of lower symmetry was looked for, except any that an order of spins or orbitals brings, so the crystal may be unstable against one.", "The hull is built from a list of measured and predicted phases of these elements, in the same method. Most of those were relaxed by a learned potential and then loosely by DFT, which in a few left the potential's cell as it was.", "The energies of the metals with a U, and of O₂, F₂ and Cl₂, each have a shift that is fitted to measured formation enthalpies.", "A label such as La1 counts that element's sites, in the structure's order.", "The formation energy is relative to bcc Li, double hcp La, Co's fitted energy and O₂'s fitted energy.", "The relaxed crystal is itself among the listed phases, one from the Materials Project.", "Its gap is called direct or indirect in the zone of the magnetic cell, which is twice as large as the crystal's primitive cell and folds its bands.", "In our tests on oxides, the gap in r²SCAN with a U missed measured ones by 0.5 eV on average, and was about as often too wide as too narrow.", "r²SCAN+U can choose the wrong magnetic order, or give one to a crystal that really has none."], "caution": "Some of these results are doubtful; see the notes after them.", "values": {"formation_energy_eV_per_atom": -3.184, "energy_above_hull_meV_per_atom": 0, "band_gap_eV": 2.32, "gap_is_direct": false, "least_direct_gap_eV": 2.37, "density_g_per_cm3": 6.82, "volume_Å3_per_atom": 13.03, "magnetic_order": "antiferromagnetic", "kind_of_order_is_decided_in_this_method": true, "net_moment_μB_per_formula_unit": 0.0, "dimensions_of_bonding": 3, "is_polar": false, "nearest_neighbours_Å": {"Co–O": 1.84, "Li–O": 1.91, "La–O": 2.36}, "neighbours": {"Li": "6 O (4 at 1.91 and 2 at 2.34 Å) [LiO₆ octahedron, uneven bonds]", "La1 and La2": "9 O at 2.36 to 2.71 Å", "Co": "6 O (4 at 1.84 and 2 at 2.32 Å) [CoO₆ octahedron, uneven bonds]", "O1": "1 Li at 2.34 Å and 5 La (1 at 2.36 and 4 at 2.71 Å)", "O2": "1 Co at 2.32 Å and 5 La (1 at 2.39 and 4 at 2.70 Å)", "O3": "1 Co at 1.84 Å, 1 Li at 1.91 Å and 4 La (2 at 2.58 and 2 at 2.60 Å)"}, "shortest_distances_of_other_pairs_Å": {"La–Co": 3.19, "Li–La": 3.19, "La–La": 3.56, "Li–Co": 3.75}, "lowest_mixture_of_other_formulas": [{"formula": "La2O3", "space_group": "P-3m1", "share_of_atoms": 0.714, "formation_energy_eV_per_atom": -3.771, "structure_is_from": "the Materials Project"}, {"formula": "LiCoO2", "space_group": "R-3m", "share_of_atoms": 0.286, "formation_energy_eV_per_atom": -1.699, "structure_is_from": "the Materials Project"}], "energy_above_that_mixture_meV_per_atom": -5}, "structure": {"cell": {"a": 5.301, "b": 12.978, "c": 5.304}, "sites": [["Li", "2a", 0, 0, 0], ["La", "4i", 0, 0.3619, 0], ["La", "4j", 0, 0.1373, 0.5], ["Co", "2c", 0.5, 0, 0.5], ["O", "4i", 0, 0.1804, 0], ["O", "4j", 0, 0.3212, 0.5], ["O", "8o", 0.2546, 0, 0.2556]], "relaxed_in": "r²SCAN+U (U = 2.3 eV on Co)", "before_relaxation": {"source": "a calculated one from the Materials Project", "space_group": "Cmmm", "cell": {"a": 5.335, "b": 12.985, "c": 5.343}, "sites": [["Li", "2a", 0, 0, 0], ["La", "4i", 0, 0.3618, 0], ["La", "4j", 0, 0.1375, 0.5], ["Co", "2c", 0.5, 0, 0.5], ["O", "4i", 0, 0.1814, 0], ["O", "4j", 0, 0.3205, 0.5], ["O", "8o", 0.2544, 0, 0.2558]]}}, "notes_on_the_results": {"notes": ["Through its 6 O, Li shares faces with 8 La, and corners with 2 La and 4 Co. Through its 9 O, La1 shares faces with 2 Li, 5 La and 2 Co, edges with 4 La, and corners with 1 Li and 8 La. Through its 9 O, La2 shares faces with 2 Li, 5 La and 2 Co, edges with 4 La, and corners with 8 La and 1 Co. Through its 6 O, Co shares faces with 8 La, and corners with 4 Li and 2 La.", "Another structure of this formula, one from the Materials Project in space group I4_1/amd, is level with the crystal, and has nearly the same volume.", "Occupations of the d shells' natural orbitals, out of 1 for each spin, with U = 2.3 eV on Co: Co, majority 1.00, 0.99 × 2, 0.98, 0.55 and minority 0.99 × 2, 0.41, 0.15 × 2.", "The electrons with a U may settle in several states, and this is the lowest that a search found in this cell."]}, "run_times": {"relaxation_and_ground_state": ["r²SCAN+U single point, 16 runs: from 7 s (14 atoms, 75 k-points, spin-polarised) to 30 s (14 atoms, 200 k-points, spin-polarised) on 4 vCPUs, summing to 4.4 min.", "r²SCAN+U single point, 10 runs (spin-polarised): from 8 s (14 atoms, 200 k-points) to 27 s (28 atoms, 120 k-points) on 16 vCPUs, summing to 2.4 min.", "r²SCAN+U search for the lowest filling of the orbitals, 3 runs (spin-polarised, light settings): from 16 s (28 atoms, 9 k-points) to 44 s (14 atoms, 3×3×3 k-mesh) on 4 vCPUs, summing to 88 s.", "r²SCAN+U relaxation, 3 runs (14 atoms): from 23 s (75 k-points, 7 steps) to 34 s (120 k-points, spin-polarised, 7 steps) on 4 vCPUs (Intel Xeon), summing to 88 s.", "r²SCAN+U relaxation (14 atoms, 120 k-points, spin-polarised, 2 steps): 11 s on 16 vCPUs (AMD EPYC).", "r²SCAN+U single point with band energies (28 atoms, 120 k-points, bands at 82 k-points, spin-polarised): 74 s on 16 vCPUs (AMD EPYC).", "r²SCAN+U single point with band energies, 2 runs (28 atoms, 120 k-points, spin-polarised): 80 s (bands at 41 k-points) and 2.8 min (bands at 10 k-points) on 4 vCPUs (Intel Xeon).", "Together these used 1.8 vCPU-hours."]}}